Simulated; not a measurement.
{"formula": "K2Sn2S5", "space_group": "C2/c", "property": "an insulator's quasiparticle gap, as photoemission measures it", "method": {"name": "G₀W₀, starting from the crystal as relaxed in r²SCAN+rVV10", "program": "dft", "settings": {"start": "PBE"}, "as_run": ["G₀W₀ from PBE, by the DFT code, on the structure that r²SCAN+rVV10 relaxed in the DFT code, with the screening's full dependence on frequency and without spin–orbit coupling or phonons."], "by_quantity": ["band gap, least direct gap: G₀W₀ from PBE"], "in_general": "One step of many-body perturbation theory corrects a starting functional's band edges for screened exchange and correlation. Excitons, phonons and spin–orbit coupling, which usually lower absorption edges, are left out. Started from r²SCAN it averaged 0.1 eV above 24 simple solids' measured gaps, and started from HSE06 0.3, scattering by 0.2. From r²SCAN, shallow filled d levels left gaps too narrow, by 1.4 eV in CuCl and 0.5 in ZnO, probably partly because our basis is incomplete. The DFT code calculates the quasiparticle levels. Our own scripts extrapolate them in plane waves and k-points, interpolate the corrections onto the crystal's denser bands, and for heavy atoms may estimate spin–orbit coupling from its effect in r²SCAN.", "caveats": ["One step of GW depends on its start. From PBE it usually leaves gaps too narrow, most with shallow filled d levels, or where it more than doubles PBE's gap."]}, "notes": ["G₀W₀ from PBE, by the DFT code, on the structure that r²SCAN+rVV10 relaxed in the DFT code, with the screening's full dependence on frequency and without spin–orbit coupling or phonons."], "structure": {"cell": {"a": 11.04, "b": 7.705, "c": 11.628, "beta": 108.19}, "sites": [["K", "8f", 0.2219, 0.1653, 0.3177], ["Sn", "8f", 0.0934, 0.3419, 0.9416], ["S", "4e", 0, 0.8236, 0.25], ["S", "8f", 0.02, 0.3677, 0.1191], ["S", "8f", 0.1965, 0.0476, 0.0396]], "relaxed_in": "r²SCAN+rVV10", "starting_structure": "a calculated one from the Materials Project"}, "values": {"band_gap_by_G₀W₀_from_PBE_in_eV": 2.55, "least_direct_gap_by_G₀W₀_from_PBE_in_eV": 2.76, "excess_of_the_least_direct_gap_over_the_band_gap_by_G₀W₀_from_PBE_in_eV": 0.21}, "notes_on_the_results": {"notes": ["Band gap by G₀W₀: 2.55 eV, indirect, from the zone-boundary point k = (1, 0, 0) to Γ. The least direct gap is 2.76 eV, at Γ. Here k is in the reciprocal axes of the conventional cell.", "In PBE, G₀W₀'s two edge states lie 1.54 eV apart. With bare exact exchange in place of PBE's exchange and correlation they would lie 7.7 eV apart, so screening takes back 5.1 eV. The quasiparticles' weights Z are 0.73 at the top and 0.77 at the bottom.", "Convergence: 15 k-points, with the screening and the empty bands cut off at 100 eV, give an unconverged 2.53 eV. Extrapolating the mesh, from 4 and 15 points, changes that by +0.01 eV. Extrapolating the basis, by runs with harder PAW files and cutoffs of up to 260 eV on a coarser mesh, and by a remainder that is fitted to higher cutoffs in small cells, changes it by +0.02 eV. The numerical error is about ±0.05 eV, mostly from the basis.", "Spin–orbit coupling changes r²SCAN's gap by under 0.02 eV."], "on_the_method": {"caveats": ["The numerical error is about ±0.05 eV, mostly from the basis."], "uncertainty_of_the_calculation": {"band gap": "0.05 eV"}}}, "run_times": {"this_calculation": ["G₀W₀@PBE quasiparticle energies with their ground state, 3 runs (18 atoms): from 97 s (2 k-points, 1,143 bands, 100 eV screening cutoff) to 3.0 min (2 k-points, 1,240 bands, 105 eV screening cutoff) on 4 vCPUs (AMD EPYC), summing to 7.6 min.", "G₀W₀@PBE quasiparticle energies with their ground state, 2 runs (18 atoms): 4.0 min (15 k-points, 1,143 bands, 100 eV screening cutoff) and 8.3 min (2 k-points, 2,353 bands, 165 eV screening cutoff) on 16 vCPUs.", "G₀W₀@PBE quasiparticle energies with their ground state (18 atoms, 2 k-points, 4,564 bands, 260 eV screening cutoff): 8.6 min on 60 vCPUs (AMD EPYC).", "r²SCAN+rVV10 single point with band energies (18 atoms, 24 k-points, bands at 5 k-points): 8 s on 4 vCPUs (AMD EPYC).", "r²SCAN single point (18 atoms, 24 k-points): 9 s on 4 vCPUs (AMD EPYC).", "r²SCAN single point (18 atoms, 96 k-points): 6 s on 16 vCPUs (AMD EPYC).", "r²SCAN single point with band energies, 2 runs (18 atoms, 24 k-points): 8 s (bands at 18 k-points) and 9 s (bands at 51 k-points) on 16 vCPUs.", "r²SCAN single point with band energies (18 atoms, 24 k-points, bands at 1 k-point): 7 s on 4 vCPUs (AMD EPYC).", "r²SCAN+SOC single point with band energies (18 atoms, 24 k-points, with a search for the band edges over many further k-points): 18 s on 16 vCPUs (AMD EPYC).", "Together these used 13 vCPU-hours."]}}